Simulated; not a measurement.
{"formula": "Tl3Ce2ScS6", "space_group": "C2/m", "property": "magnetic ground state among collinear orders", "method": {"name": "r²SCAN+rVV10", "program": "dft", "known_error": "On compounds of Ce, Yb and the actinides in our tests, it told rightly whether a magnet has a net moment or is an antiferromagnet in 29 of 41, and gave moments to 30 of 43 that have no magnetic order. Its competing phases and elements may have used any of our builds. Put on one zero, their energies agreed within 0.13 meV per atom in nine of ten, but about one magnetic run in fifty ended in another state."}, "notes": ["The moments are spins alone, and a site's is that within a sphere whose radius is about 0.4 of its atom's shortest bond.", "The values with spin–orbit coupling rest on a further run, with no atom moved and the spins started along c. All the others leave it out. A small change in Ce's spin doesn't show that the coupling matters little.", "r²SCAN leaves the 4f electron of trivalent Ce at the Fermi level, which can make an insulator a metal. A partly filled 4f shell has several states in r²SCAN, and a calculation can end in one that is up to 0.1 eV per atom above the lowest.", "Beside the open 4f shell of trivalent Ce, Eu or Yb, the gap in r²SCAN+rVV10 usually opens at the 4f levels, and was 4 to 8 times too narrow in our tests on five oxides.", "The moment on Ce is the spin alone, without the orbital moment, which opposes the spin and is usually larger."], "caution": "Some of these results are doubtful; see the notes after them.", "values": {"magnetic_order": "ferromagnetic", "kind_of_order_is_decided_in_this_method": false, "net_moment_μB_per_formula_unit": 2.0, "magnetisation_T": 0.074, "site_moments_μB": {"Ce": 0.99}, "with_spin_orbit": {"sizes_of_spin_moments_μB": {"Ce": 0.98}, "net_spin_moment_μB_per_formula_unit": 1.98}, "without_it_on_the_same_k_points": {"sizes_of_spin_moments_μB": {"Ce": 0.99}, "net_spin_moment_μB_per_formula_unit": 2.0}, "list_of_orders": [{"order": "spins opposed in all of the Ce–Ce pairs at 4.04 Å, all at 4.06 Å and all at 7.74 Å", "energy_meV_per_magnetic_atom": -123}, {"order": "spins opposed in none of the Ce–Ce pairs at 4.04 Å, half at 4.06 Å and none at 7.74 Å", "energy_meV_per_magnetic_atom": -123}, {"order": "spins opposed in all of the Ce–Ce pairs at 4.04 Å, half at 4.06 Å and none at 7.74 Å", "energy_meV_per_magnetic_atom": -122}, {"order": "spins opposed in none of the Ce–Ce pairs at 4.04 Å, all at 4.06 Å and all at 7.74 Å", "energy_meV_per_magnetic_atom": -122}, {"order": "parallel spins", "energy_meV_per_magnetic_atom": 0}]}, "structure": {"cell": {"a": 7.041, "b": 12.154, "c": 7.745, "beta": 107.51}, "sites": [["Tl", "2a", 0, 0, 0], ["Tl", "4g", 0, 0.3304, 0], ["Ce", "4h", 0, 0.1664, 0.5], ["Sc", "2d", 0, 0.5, 0.5], ["S", "4i", 0.2578, 0, 0.7057], ["S", "8j", 0.2211, 0.3452, 0.6982]], "relaxed_in": "r²SCAN+rVV10", "starting_structure": "a calculated one from the Alexandria database"}, "ground_state": {"method": "r²SCAN+rVV10", "program": "dft", "energy_above_hull_meV_per_atom": 19}, "notes_on_the_results": {"notes": ["By their coarse meshes of k-points, the list's energies can be several meV off.", "One compound that might be among its lowest competing phases, Ce₃ScS₆ (structure by analogy, space group Pnnm, with 40 atoms in its primitive cell), went uncalculated, so the energy above the hull may be too low.", "The magnetic order is undecided, since the lowest states are too close to rank with confidence. One of them has opposed spins and no net moment, and the values are for another.", "This is the lowest state found from 13 collinear starts. The list's distances and energies, per Ce, are from rougher runs with fewer k-points, on the structure relaxed from parallel spins. With the two compared states relaxed and with the full k-points, the best other state lies 0.2 meV per Ce higher. The list leaves out further states, from −59 up.", "The rougher runs and the final ones disagree by far more than their k-points explain, so they probably reached different fillings of the orbitals. So the differences from parallel spins in the list aren't couplings of the spins, and the order is in doubt."]}}